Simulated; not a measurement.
{"formula": "Sr2Ni3AgAs4", "space_group": "P-4m2", "property": "electric field gradients and quadrupole couplings", "method": {"name": "r²SCAN", "program": "our DFT code", "known_error": "In our tests on 74 crystals, 83 quadrupole couplings of various elements lay typically 10% from the measured ones, and within 25% four times in five, though small ones can be far off."}, "notes": ["The gradients are for atoms at rest. Vzz is the tensor's principal value of largest size. A coupling is the size of eQVzz/h, for the isotope's tabulated quadrupole moment Q (Stone, IAEA, INDC(NDS)-0833, 2021). A site's number counts its element's sites in the structure's order."], "caution": "Some of these results are doubtful; see the notes after them.", "structure": {"cell": {"a": 4.299, "c": 9.888}, "sites": [["Sr", "2g", 0, 0.5, 0.2562], ["Ni", "1a", 0, 0, 0], ["Ni", "2g", 0, 0.5, 0.61], ["Ag", "1b", 0.5, 0.5, 0], ["As", "1c", 0.5, 0.5, 0.5], ["As", "1d", 0, 0, 0.5], ["As", "2g", 0, 0.5, 0.8528]], "relaxed_in": "r²SCAN", "starting_structure": "a calculated one from the Alexandria database"}, "values": {"sites": {"Sr": {"Vzz_1e21_V_per_m2": 1.03, "asymmetry": 0.65, "isotope": "87Sr", "quadrupole_coupling_size_MHz": 7.58, "highest_NQR_line_MHz": 1.22}, "Ni1": {"Vzz_1e21_V_per_m2": 0.86, "asymmetry": 0.0, "isotope": "61Ni", "quadrupole_coupling_size_MHz": 3.36, "highest_NQR_line_MHz": 1.68}, "Ni2": {"Vzz_1e21_V_per_m2": -1.74, "asymmetry": 0.38, "isotope": "61Ni", "quadrupole_coupling_size_MHz": 6.82, "highest_NQR_line_MHz": 3.49}, "Ag": {"Vzz_1e21_V_per_m2": 0.62, "asymmetry": 0.0}, "As1": {"Vzz_1e21_V_per_m2": -12.5, "asymmetry": 0.0, "Vzz_axis": "along c", "isotope": "75As", "quadrupole_coupling_size_MHz": 94.2, "highest_NQR_line_MHz": 47.1}, "As2": {"Vzz_1e21_V_per_m2": -12.8, "asymmetry": 0.0, "Vzz_axis": "along c", "isotope": "75As", "quadrupole_coupling_size_MHz": 96.1, "highest_NQR_line_MHz": 48.0}, "As3": {"Vzz_1e21_V_per_m2": 1.22, "asymmetry": 0.31, "Vzz_axis": "along c (towards a neighbouring Ni)", "isotope": "75As", "quadrupole_coupling_size_MHz": 9.19, "highest_NQR_line_MHz": 4.67}}}, "ground_state": {"method": "r²SCAN", "program": "our DFT code", "energy_above_hull_meV_per_atom": 50, "magnetic_order": "none"}, "notes_on_the_results": {"notes": ["By Löwdin's projections, As1's p orbital along the axis of Vzz holds 1.35 electrons, and the two across it 1.14 each on average; As2's p orbital along the axis of Vzz holds 1.35 electrons, and the two across it 1.14 each on average; As3's p orbital along the axis of Vzz holds 1.30 electrons, and the two across it 1.33 each on average. These counts move charge from anions to cations, so they compare only between sites with like neighbours, and to about 0.03 electron. In our tests such counts followed large changes of a gradient, but not always those of about 10%.", "The gradient at Ni1 and Ni2 is less sure than the known error says. In our repeats of gradients over 0.3 × 10²¹ V/m² that passed our other checks, our DFT code's and VASP's sizes differed by over a quarter at 17 of 48 sites of Ni and 12 of 44 of Ir, against 4% of all others.", "At Sr, Ni1, Ni2 and Ag, a coarser mesh of k-points may change the gradient by up to a quarter, or by 0.04 × 10²¹ V/m² where it is small."]}, "run_times": {"this_property": ["Our DFT code, r²SCAN single point with electric field gradients (10 atoms, 2,250 k-points): 44 s on 16 vCPUs (AMD EPYC).", "Our DFT code, r²SCAN single point with electric field gradients (10 atoms, 1,024 k-points): 77 s on 4 vCPUs (AMD EPYC).", "Our DFT code, r²SCAN single point (10 atoms, 486 k-points): 50 s on 4 vCPUs (AMD EPYC).", "Together these used 20 vCPU-minutes."]}}